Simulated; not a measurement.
{"formula": "VNiAs", "space_group": "P-62m", "property": "relaxed structure and formation energy", "method": {"name": "r²SCAN", "program": "dft", "known_error": "On magnetic metals in our tests, it missed measured formation enthalpies by 0.08 eV per atom and volumes by 2% on average. Its competing phases and elements may have used any of our builds. Put on one zero, their energies agreed within 0.13 meV per atom in nine of ten, but about one magnetic run in fifty ended in another state."}, "notes": ["A learned potential took the relaxation's first steps, and DFT finished it. No distortion of lower symmetry was looked for, except any that an order of spins or orbitals brings, so the crystal may be unstable against one.", "The hull is built from a list of measured and predicted phases of these elements, in the same method. Most of those were relaxed by a learned potential and then loosely by DFT, which in a few left the potential's cell as it was.", "In our tests the cohesive energies of 22 transition metals missed by 0.4 eV per atom on average, and a compound carries its elements' errors in proportion.", "The states at the Fermi level are averaged over about 0.1 eV.", "A label such as As1 counts that element's sites, in the structure's order.", "The formation energy is relative to bcc V, ferromagnetic fcc Ni and black As (not its usual form).", "r²SCAN can give a metal moments that are too large, or that the real one lacks, and can choose the wrong order.", "r²SCAN's large moments on V made several metals' volumes over 5% too large in our tests."], "caution": "Some of these results are doubtful; see the notes after them.", "structure": {"cell": {"a": 6.084, "c": 3.717}, "sites": [["V", "3f", 0.4143, 0, 0], ["Ni", "3g", 0.7484, 0, 0.5], ["As", "1a", 0, 0, 0], ["As", "2d", "1/3", "2/3", 0.5]], "relaxed_in": "r²SCAN", "before_relaxation": {"source": "a calculated one from the Open Quantum Materials Database", "space_group": "P-62m", "cell": {"a": 6.042, "c": 3.698}, "sites": [["V", "3f", 0.4133, 0, 0], ["Ni", "3g", 0.7486, 0, 0.5], ["As", "1a", 0, 0, 0], ["As", "2d", "1/3", "2/3", 0.5]]}}, "values": {"formation_energy_eV_per_atom": -0.492, "energy_above_hull_meV_per_atom": 11, "cohesive_energy_eV_per_atom": 4.56, "band_gap_eV": 0.0, "states_at_fermi_level_per_eV_per_atom": 0.8, "unenhanced_sommerfeld_coefficient_mJ_per_K2_per_mol_of_atoms": 1.9, "density_g_per_cm3": 7.71, "volume_Å3_per_atom": 13.24, "magnetic_order": "antiferromagnetic", "kind_of_order_is_decided_in_this_method": true, "net_moment_μB_per_formula_unit": 0.0, "dimensions_of_bonding": 3, "is_polar": false, "nearest_neighbours_Å": {"Ni–As": 2.32, "V–As": 2.52}, "neighbours": {"V": "5 As (1 at 2.52 and 4 at 2.61 Å), 6 Ni (2 at 2.75 and 4 at 2.88 Å) and 4 V at 3.17 Å", "Ni": "4 As (2 at 2.32 and 2 at 2.41 Å), 2 Ni at 2.65 Å and 6 V (2 at 2.75 and 4 at 2.88 Å) [NiAs₄ tetrahedron, angles 99 to 114°]", "As1": "6 Ni at 2.41 Å and 3 V at 2.52 Å [AsNi₆V₃ tricapped trigonal prism]", "As2": "3 Ni at 2.32 Å and 6 V at 2.61 Å [AsNi₃V₆ tricapped trigonal prism]"}, "lowest_mixture_of_other_formulas": [{"formula": "V3Ni4As4", "space_group": "Pm", "share_of_atoms": 0.524, "formation_energy_eV_per_atom": -0.477, "structure_is_from": "OQMD"}, {"formula": "VAs", "space_group": "Cmcm", "share_of_atoms": 0.286, "formation_energy_eV_per_atom": -0.658, "structure_is_from": "the Materials Project"}, {"formula": "VNi3", "space_group": "I4/mmm", "share_of_atoms": 0.191, "formation_energy_eV_per_atom": -0.223, "structure_is_from": "the Materials Project"}], "energy_above_that_mixture_meV_per_atom": -11}, "notes_on_the_results": {"notes": ["Through its 5 As, V shares edges with 6 V and 6 Ni, and corners with 10 V (V–As–V 120 to 139°) and 6 Ni. Through its 4 As, Ni shares edges with 6 V and 2 Ni, and corners with 6 V and 10 Ni (Ni–As–Ni 101 to 143°).", "The crystal lies 11 meV per atom above another structure of this formula, one from the Materials Project in space group Pnma. That structure has a formation energy of −0.503 eV per atom and 13.2 Å³ per atom, and is listed with 12 atoms in its primitive cell. On its own mesh of k-points, that structure's gap is zero in r²SCAN (a full calculation may find another magnetic order, and a gap that differs by about 1 eV). The Materials Project or the COD lists a sample in that space group.", "The relaxed crystal is itself among the listed phases, one built by analogy with a form of VFeAs.", "A non-collinear magnetic order, of which none was calculated, is likely to be lower.", "In its magnetic order, a distortion shifts atoms by up to 0.03 Å, which is averaged out in the structure that is given."]}, "run_times": {"relaxation_and_ground_state": ["The learned potential PET-OMat, first guess at the structure, which DFT may not use (9 atoms): 13 s on 4 vCPUs (AMD EPYC).", "r²SCAN single point, 6 runs: from 10 s (9 atoms, 360 k-points, light settings) to 36 s (18 atoms, 180 k-points, spin-polarised, light settings) on 4 vCPUs (AMD EPYC), summing to 2.4 min.", "r²SCAN single point, 8 runs (18 atoms, spin-polarised): from 18 s (180 k-points, light settings) to 44 s (384 k-points) on 16 vCPUs (AMD EPYC), summing to 3.2 min.", "r²SCAN relaxation, 3 runs (spin-polarised): from 15 s (9 atoms, 360 k-points, 6 steps) to 42 s (18 atoms, 160 k-points, 5 steps) on 16 vCPUs (AMD EPYC), summing to 82 s.", "r²SCAN single point with band energies (18 atoms, 384 k-points, bands at 171 k-points, spin-polarised): 99 s on 16 vCPUs (AMD EPYC).", "Together these used 1.8 vCPU-hours."]}}